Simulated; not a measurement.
{"formula": "SnGeS2", "space_group": "Pmn2_1", "property": "refractive index and optical absorption", "method": {"name": "r²SCAN+rVV10 by independent particles, moved to HSE06's gap, without excitons, local fields, phonons or spin–orbit coupling", "program": "dft", "known_error": "In our tests on 54 crystals with direct gaps over 1.2 eV, it missed the refractive index measured below the gap by 3% on average, while Abbe numbers were about a quarter too high, and absorption near the edge was often only half the measured."}, "notes": ["Local fields would lower the index and the absorption most for light polarised perpendicular to its layers. In our tests on four layered semiconductors, that index less the one within the layers was 0.2 to 0.6 too high, so a large birefringence may be half the real one, and a small one many times too small or of the wrong sign.", "The onsets share the error of HSE06's gap. In our tests on 150 semiconductors to which it gave 1 to 4 eV, HSE06 missed the measured gap by 0.3 eV on average, and was up to about 1 eV too narrow in ionic ones.", "Coordinates of k are in the reciprocal axes of the conventional cell."], "caution": "Some of these results are doubtful; see the notes after them.", "structure": {"cell": {"a": 3.787, "b": 10.806, "c": 4.441}, "sites": [["Sn", "2a", 0, 0.1382, 0], ["Ge", "2a", 0, 0.6217, 0.242], ["S", "2a", 0, 0.4054, 0.3924], ["S", "2a", 0, 0.8975, 0.8962]], "relaxed_in": "r²SCAN+rVV10", "starting_structure": "a calculated one from the Open Quantum Materials Database"}, "values": {"refractive_index_at_long_wavelengths": 3.4, "electronic_permittivity": 11.6, "refractive_index_at_589_nm": 4.27, "refractive_index_at_589_nm_by_polarisation": {"along a": 4.52, "along b": 4.34, "along c": 3.93}, "birefringence_at_long_wavelengths": 0.156, "birefringence_at_589_nm": 0.59, "abbe_number": null, "onset_of_direct_absorption_at_1_per_μm_eV": 1.83, "onset_above_band_gap_eV": 0.53, "onset_of_direct_absorption_at_10_per_μm_eV": 2.25, "direct_absorption_at_589_nm_per_μm": 8.7, "efficiency_of_an_ideal_solar_cell_0.5_μm_thick_by_direct_absorption_percent": 17.0}, "ground_state": {"method": "r²SCAN+rVV10", "program": "dft", "energy_above_hull_meV_per_atom": 24, "magnetic_order": "none"}, "notes_on_the_results": {"notes": ["Every transition is moved up by 0.33 eV, which makes the least direct gap 1.80 eV, as in HSE06. The band gap in HSE06 is 1.30 eV, and without phonons nothing is absorbed between the two.", "The transition across r²SCAN+rVV10's least direct gap, at a point near k = (0, 0.36, 0.42), is weak: its Kane energy 2|p|²/m is 0.62 eV, as a mean over polarisations (0.00 along a, 1.0 along b and 0.86 along c). The first transition at that point whose mean Kane energy is 1 eV or more lies 0.94 eV higher.", "Some polarisation reaches 1 per μm at 1.81 eV, and at 1.94 eV all of them do, a spread of 0.13 eV. By axis, it is first reached at 1.94 eV along a, 1.81 eV along b and 1.81 eV along c.", "Up to 9 eV, the mean ε₂, smoothed by 0.1 eV, has peaks of 15 at 3.2 eV and 16 at 4.9 eV.", "Light of 589 nm lies above the direct gap, so the index there is the real part of a complex one, which we haven't tested and which can change fast with the wavelength. The mean index rises by 0.4366 from 656 to 486 nm, for an Abbe number of 7.5, which doesn't count, since the crystal absorbs at or near those wavelengths.", "Sunlight (AM1.5G) offers 35.9 mA/cm² above the band gap of 1.30 eV, of which a film 500 nm thick on a mirror, with no reflection at its front, absorbs 18.7 by direct transitions. With only the radiative loss of a perfect absorber with that gap, a film's efficiency would be 17.0%. With so indirect a gap a real film also absorbs with a phonon's help, as silicon does, and could be far more efficient.", "The remaining notes are on the crystal's structure and ground state.", "At its size, the gap in r²SCAN+rVV10 is typically 20 to 40% too narrow, by our tests, and can be under half the real one."]}, "run_times": {"this_property": ["HSE06 single point with band energies (8 atoms, 108 k-points, bands at 8 k-points): 29 s on 16 vCPUs (AMD EPYC).", "r²SCAN+rVV10 single point with independent-particle optics (8 atoms, 100 k-points, 50-point k-mesh for the optics, 75 bands, k·p interpolation between the k-points): 33 s on 4 vCPUs (AMD EPYC).", "r²SCAN+rVV10 single point with independent-particle optics (8 atoms, 100 k-points, 1 k-point for the optics, 13 empty bands): 23 s on 4 vCPUs (AMD EPYC).", "Together these used 11 vCPU-minutes."]}}